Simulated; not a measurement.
{"formula": "CdS", "space_group": "Fm-3m", "property": "point defect", "of": {"defect": "interstitial Cd"}, "method": {"name": "DD-RSH-CAM supercell at one k-point, with the atoms held where r²SCAN left them after a search in PBEsol, and corrected for its size", "program": "VASP 6.6.1, with our DFT code for the band gap and the permittivities, and pydefect 0.10.1 for the correction"}, "notes": ["Charges from +2 to 0 were calculated, in a supercell of 54 atoms whose images lie 11.6 Å apart. There, at one mean-value k-point, away from Γ, VASP relaxed four defect structures with PBEsol, and then, with r²SCAN, the best at each charge that the defect held. A relaxation stops, often at its first step in the second functional, once it is predicted to gain under 4 meV more in the first or 8 meV in the second, and that gain is counted. One that runs out of steps may have up to 50 meV left. The size correction (after Kumagai and Oba) uses a static permittivity of 29.", "Only the nearest neighbours are listed, so longer bonds may be left out.", "A shallow level's depth isn't the hybrid's own, since the model takes its mass and permittivity from the study in r²SCAN.", "The remaining notes are on the crystal's structure and ground state.", "A real form can lie above another if it is made at high pressure or temperature. DFT can also misrank two forms, as r²SCAN puts rutile above anatase, and hcp Co above bcc."], "caution": "Some of these results are doubtful; see the notes after them.", "structure": {"cell": {"a": 5.453}, "sites": [["Cd", "4a", 0, 0, 0], ["S", "4b", 0.5, 0.5, 0.5]], "relaxed_in": "r²SCAN", "starting_structure": "a calculated one from the Materials Project"}, "values": {"host_band_gap_eV": 1.57, "stable_charges": [2, 1, 0], "further_charges_may_be_stable": true, "transition_levels": [{"charges": "+2/+1", "above_valence_band_eV": 1.56, "below_conduction_band_eV": 0.01, "kind": "shallow donor"}, {"charges": "+1/0", "above_valence_band_eV": 1.57, "below_conduction_band_eV": 0.0, "kind": "shallow donor"}]}, "ground_state": {"method": "r²SCAN", "program": "our DFT code", "energy_above_hull_meV_per_atom": 80, "magnetic_order": "none"}, "notes_on_the_results": {"notes": ["VASP then ran DD-RSH-CAM on two of the defect's structures and on the perfect cell, with the atoms held. Those are the states that were stable in r²SCAN or might become so, and the hybrid hasn't tested any other charge. The valence-band top is the perfect cell's highest level, moved by r²SCAN's step from its k-point to the true top, and the gap of 1.6 eV is DD-RSH-CAM's by our DFT code. DD-RSH-CAM's share of exact exchange falls from 100% at short range to 13% at long range, which is the inverse of the crystal's electronic permittivity, and is half way between at 0.4 Å.", "As the Fermi level rises through the gap, the defect's charge goes from +2 to +1, then 0. (+2/+1) is shallow: no deeper state of its electron was found, and a hydrogen-like model with a calculated band mass of 0.23 free-electron masses binds it by roughly 0.015 eV. (+1/0) is shallow: no deeper state of its electron was found, and a hydrogen-like model with a calculated band mass of 0.23 free-electron masses binds it by under 0.01 eV. No negative state was found to be stable in the gap.", "Counting from the valence-band top, the study from r²SCAN's energies, in HSE06's gap of 1.2 eV, has (+2/+1) shallow, about 0.015 eV from the conduction-band bottom by a hydrogen-like model; (+1/0) shallow, under 0.01 eV from the conduction-band bottom by a hydrogen-like model.", "At a charge of +2, it has 4 S at 2.44 to 2.58 Å and 3 Cd at 2.77 to 2.89 Å, and 2 Cd atoms have moved 0.6 to 0.7 Å away from it.", "In DD-RSH-CAM some of the charge is in a band at a charge of +1, so that state is left out.", "No run was made at a negative charge, since the search stops where PBEsol shows no level of the defect's own for more electrons, so such a state isn't ruled out.", "These further numbers aren't settled. A state at a charge of +1 isn't counted, since some of the charge is in a band. If it is counted, then by DD-RSH-CAM's own states, at +2 and +1, (+2/+1) lies 0.61 eV inside the conduction band. The energy of so spread an electron depends on the cell. At its one k-point, the perfect crystal's lowest empty level lies 0.97 eV above the conduction-band bottom, and the electron gains up to 0.23 eV by exchange with itself.", "The remaining notes are on the crystal's structure and ground state.", "The crystal lies 80 meV per atom above another structure of this formula, a measured one (COD 1011054) in space group P6_3mc.", "At its size, the gap in r²SCAN is typically 20 to 40% too narrow, by our tests, and can be under half the real one."], "on_the_method": {"known_error": "This sort of defect wasn't checked systematically, but donors' levels deeper than 0.1 eV were 0.4 eV from measured ones on average, and anion vacancies' 0.2 eV."}}, "run_times": {"this_property": ["Our DFT code, r²SCAN DFPT permittivity and Born charges with their ground state (2 atoms, 7×7×7 k-mesh, further k-points of its own for the field's response): 9 s on 4 vCPUs (AMD EPYC).", "Our DFT code, RPA@r²SCAN dielectric matrix at one q-point with its ground state (2 atoms, 2×2×2 k-mesh, 364 empty bands, 150 eV screening cutoff): 2 s on 4 vCPUs (AMD EPYC).", "Our DFT code, DD-RSH-CAM single point (2 atoms, 7×7×7 k-mesh): 8 s on 16 vCPUs (AMD EPYC).", "Our DFT code, DD-RSH-CAM's screened stand-in single point with band energies (2 atoms, 7×7×7 k-mesh, bands at 3 k-points): 16 s on 16 vCPUs (AMD EPYC).", "Our DFT code, r²SCAN single point (2 atoms, 6×6×6 k-mesh): 4 s on 4 vCPUs (Intel Xeon Platinum 8259CL).", "Our DFT code, HSE06 single point with band energies (2 atoms, 7×7×7 k-mesh, bands at 3 k-points): 32 s on 16 vCPUs (AMD EPYC).", "Our DFT code, r²SCAN single point with band energies (2 atoms, 432 k-points, bands at 4 k-points): 4 s on 4 vCPUs (AMD EPYC).", "Our DFT code, r²SCAN DFPT Γ-point phonons, permittivity and Born charges with their ground state (2 atoms, 7×7×7 k-mesh, further k-points of its own for the field's response): 11 s on 4 vCPUs (AMD EPYC).", "pydefect, finite-size charge corrections, 6 runs: 2 to 3 s each on 4 vCPUs (AMD EPYC), summing to 13 s.", "Its runs, timed or not, include those on the perfect crystal, and the semilocal search for the defect's structures."]}}